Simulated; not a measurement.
{"formula": "Ti5Ir4Cu", "space_group": "P4/mmm", "property": "relaxed structure and formation energy", "method": {"name": "r²SCAN", "program": "dft", "known_error": "On alloys and other crystals with few anions or none in our tests, it missed measured formation enthalpies by 0.05 eV per atom and volumes by 1.5% on average. Its competing phases and elements may have used any of our builds. Put on one zero, their energies agreed within 0.13 meV per atom in nine of ten, but about one magnetic run in fifty ended in another state."}, "notes": ["DFT took every step of the relaxation. No distortion of lower symmetry was looked for, except any that an order of spins or orbitals brings, so the crystal may be unstable against one.", "The values with spin–orbit coupling rest on a further run, with no atom moved. All the others leave it out.", "The hull is built from a list of measured and predicted phases of these elements, in the same method. Most of those were relaxed by a learned potential and then loosely by DFT, which in a few left the potential's cell as it was.", "In our tests the cohesive energies of 22 transition metals missed by 0.4 eV per atom on average, and a compound carries its elements' errors in proportion.", "The states at the Fermi level are averaged over about 0.1 eV.", "A label such as Ti1 counts that element's sites, in the structure's order.", "The formation energy is relative to ω-Ti (lower in r²SCAN than its usual form), fcc Ir and fcc Cu.", "Our list of phases has no other structure of this formula, so none was compared."], "caution": "Some of these results are doubtful; see the notes after them.", "values": {"formation_energy_eV_per_atom": -0.72, "energy_above_hull_meV_per_atom": 88, "cohesive_energy_eV_per_atom": 6.3, "band_gap_eV": 0.0, "states_at_fermi_level_per_eV_per_atom": 0.99, "unenhanced_sommerfeld_coefficient_mJ_per_K2_per_mol_of_atoms": 2.32, "density_g_per_cm3": 12.04, "volume_Å3_per_atom": 14.79, "magnetic_order": "none", "formation_energy_with_spin_orbit_eV_per_atom": -0.717, "band_gap_with_spin_orbit_eV": 0.0, "states_at_fermi_level_with_spin_orbit_per_eV_per_atom": 0.97, "dimensions_of_bonding": 3, "is_polar": false, "nearest_neighbours_Å": {"Ti–Cu": 2.66, "Ti–Ir": 2.67}, "neighbours": {"Ti1": "8 Ir at 2.67 Å and 6 Ti (2 at 3.02 and 4 at 3.14 Å)", "Ti2": "8 Ir (4 at 2.67 and 4 at 2.69 Å) and 6 Ti (1 at 3.02, 1 at 3.03 and 4 at 3.14 Å)", "Ti3": "4 Cu at 2.66 Å, 4 Ir at 2.70 Å and 6 Ti (1 at 2.94, 1 at 3.03 and 4 at 3.14 Å)", "Ir1": "8 Ti (4 at 2.67 and 4 at 2.69 Å) and 6 Ir (1 at 2.98, 1 at 3.02 and 4 at 3.14 Å)", "Ir2": "8 Ti (4 at 2.67 and 4 at 2.70 Å), 1 Cu at 3.01 Å and 5 Ir (1 at 3.02 and 4 at 3.14 Å)", "Cu": "8 Ti at 2.66 Å, 2 Ir at 3.01 Å and 4 Cu at 3.14 Å"}, "lowest_mixture_of_other_formulas": [{"formula": "TiIr", "space_group": "Cmmm", "share_of_atoms": 0.65, "formation_energy_eV_per_atom": -0.957, "structure_is_from": "OQMD"}, {"formula": "Ti2Ir", "space_group": "I4/mmm", "share_of_atoms": 0.225, "formation_energy_eV_per_atom": -0.781, "structure_is_by_analogy": true}, {"formula": "TiCu4", "space_group": "Pnma", "share_of_atoms": 0.125, "formation_energy_eV_per_atom": -0.091, "structure_is_from": "the Materials Project"}], "energy_above_that_mixture_meV_per_atom": 88, "lower_form_from_a_second_start": {"space_group": "P4/mmm", "cell": {"a": 2.953, "c": 16.943}, "sites": [["Ti", "1a", 0, 0, 0], ["Ti", "2g", 0, 0, 0.2037], ["Ti", "2g", 0, 0, 0.4038], ["Ir", "2h", 0.5, 0.5, 0.1078], ["Ir", "2h", 0.5, 0.5, 0.3028], ["Cu", "1d", 0.5, 0.5, 0.5]]}}, "structure": {"cell": {"a": 3.136, "c": 15.041}, "sites": [["Ti", "1a", 0, 0, 0], ["Ti", "2g", 0, 0, 0.2006], ["Ti", "2g", 0, 0, 0.4023], ["Ir", "2h", 0.5, 0.5, 0.0991], ["Ir", "2h", 0.5, 0.5, 0.2996], ["Cu", "1d", 0.5, 0.5, 0.5]], "relaxed_in": "r²SCAN", "before_relaxation": {"source": "a calculated one from the Alexandria database", "space_group": "P4/mmm", "cell": {"a": 3.162, "c": 15.082}, "sites": [["Ti", "1a", 0, 0, 0], ["Ti", "2g", 0, 0, 0.2015], ["Ti", "2g", 0, 0, 0.4017], ["Ir", "2h", 0.5, 0.5, 0.0993], ["Ir", "2h", 0.5, 0.5, 0.3001], ["Cu", "1d", 0.5, 0.5, 0.5]]}}, "notes_on_the_results": {"notes": ["Started from a learned potential's guess instead, DFT relaxes the crystal into another form, with space group P4/mmm and 14.77 Å³ per atom, which is 45 meV per atom lower, and which the energy above the hull doesn't count. That form is antiferromagnetic, with moments of up to 0.49 μB within atomic spheres.", "Neighbours in that form: Ti1 has 8 Ir at 2.77 Å and 6 Ti (4 at 2.95 and 2 at 3.45 Å). Ti2 has 8 Ir (4 at 2.65 and 4 at 2.68 Å) and 6 Ti (4 at 2.95, 1 at 3.39 and 1 at 3.45 Å). Ti3 has 4 Cu at 2.65 Å, 4 Ir at 2.70 Å and 6 Ti (4 at 2.95, 1 at 3.26 and 1 at 3.39 Å). Ir1 has 8 Ti (4 at 2.65 and 4 at 2.77 Å) and 4 Ir at 2.95 Å. Ir2 has 8 Ti (4 at 2.68 and 4 at 2.70 Å) and 4 Ir at 2.95 Å. Cu has 8 Ti at 2.65 Å and 4 Cu at 2.95 Å. The shortest Ir–Cu distance is 3.34 Å.", "The other values and the later notes are of the crystal, and not of that form.", "No lower state came from starting with parallel or opposed spins."]}, "run_times": {"relaxation_and_ground_state": ["The learned potential PET-MAD, first guess at the structure, which DFT may not use (10 atoms): 16 s on 4 vCPUs (Intel Xeon).", "r²SCAN single point, 26 runs (10 atoms): from 8 s (200 k-points, light settings) to 47 s (576 k-points, spin-polarised) on 4 vCPUs, summing to 11 min.", "r²SCAN single point, 10 runs (spin-polarised): from 11 s (20 atoms, 128 k-points, light settings) to 46 s (40 atoms, 64 k-points, light settings) on 16 vCPUs (AMD EPYC), summing to 3.5 min.", "r²SCAN relaxation, 6 runs: from 9 s (10 atoms, 288 k-points, 5 steps) to 2.1 min (20 atoms, 288 k-points, spin-polarised, 6 steps) on 16 vCPUs, summing to 4.0 min.", "r²SCAN relaxation (10 atoms, 98 k-points, 4 steps): 12 s on 4 vCPUs (AMD EPYC).", "r²SCAN single point, 4 runs (20 atoms, spin-polarised, light settings): from 69 s to 1.7 min (both of those: 121 k-points) on 4 vCPUs, summing to 5.3 min.", "r²SCAN single point with band energies (10 atoms, 324 k-points, bands at 162 k-points): 9 s on 16 vCPUs (AMD EPYC).", "r²SCAN single point with density of states (10 atoms, 162 k-points, 1,296-point k-mesh for the density of states): 16 s on 4 vCPUs (Intel Xeon).", "r²SCAN+SOC single point with density of states (10 atoms, 162 k-points, 1,296-point k-mesh for the density of states): 33 s on 16 vCPUs (AMD EPYC).", "Together these used 3.3 vCPU-hours."]}}